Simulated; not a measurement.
{"formula": "RhPt2Ge4", "space_group": "C2/m", "property": "relaxed structure and formation energy", "method": {"name": "r²SCAN", "program": "our DFT code", "known_error": "On alloys and other crystals with few anions or none in our tests, it missed measured formation enthalpies by 0.05 eV per atom and volumes by 1.5% on average. Its competing phases and elements may have used any of our builds. Put on one zero, their energies agreed within 0.13 meV per atom in nine of ten, but about one magnetic run in fifty ended in another state."}, "notes": ["A learned potential took the relaxation's first steps, and DFT finished it. No distortion of lower symmetry was looked for, except any that an order of spins or orbitals brings, so the crystal may be unstable against one.", "The values with spin–orbit coupling rest on a further run, with no atom moved. All the others leave it out. In our tests on six compounds, our DFT code and VASP differed by 0.01 eV per atom on average in the coupling's effect on the formation energy.", "The hull is built from a list of measured and predicted phases of these elements, in the same method. Most of those were relaxed by a learned potential and then loosely by DFT, which in a few left the potential's cell as it was.", "In our tests the cohesive energies of 22 transition metals missed by 0.4 eV per atom on average, and a compound carries its elements' errors in proportion.", "The states at the Fermi level are averaged over about 0.1 eV.", "A label such as Ge1 counts that element's sites, in the structure's order.", "The formation energy is relative to fcc Rh, fcc Pt and diamond Ge.", "Our list of phases has no other structure of this formula, so none was compared."], "structure": {"cell": {"a": 12.219, "b": 3.427, "c": 6.262, "beta": 116.08}, "sites": [["Rh", "2a", 0, 0, 0], ["Pt", "4i", 0.2592, 0, 0.3054], ["Ge", "4i", 0.087, 0, 0.4443], ["Ge", "4i", 0.3595, 0, 0.0321]], "relaxed_in": "r²SCAN", "before_relaxation": {"source": "a calculated one from the Alexandria database", "space_group": "C2/m", "cell": {"a": 12.359, "b": 3.43, "c": 6.34, "beta": 116.08}, "sites": [["Rh", "2a", 0, 0, 0], ["Pt", "4i", 0.2592, 0, 0.3069], ["Ge", "4i", 0.0864, 0, 0.4423], ["Ge", "4i", 0.3595, 0, 0.035]]}}, "values": {"formation_energy_eV_per_atom": -0.422, "energy_above_hull_meV_per_atom": 49, "cohesive_energy_eV_per_atom": 5.04, "band_gap_eV": 0.0, "states_at_fermi_level_per_eV_per_atom": 0.22, "unenhanced_sommerfeld_coefficient_mJ_per_K2_per_mol_of_atoms": 0.52, "density_g_per_cm3": 11.05, "volume_Å3_per_atom": 16.82, "magnetic_order": "none", "formation_energy_with_spin_orbit_eV_per_atom": -0.406, "band_gap_with_spin_orbit_eV": 0.0, "states_at_fermi_level_with_spin_orbit_per_eV_per_atom": 0.22, "dimensions_of_bonding": 3, "is_polar": false, "nearest_neighbours_Å": {"Pt–Ge": 2.5, "Rh–Ge": 2.5}, "neighbours": {"Rh": "6 Ge at 2.50 Å and 2 Pt at 2.89 Å", "Pt": "6 Ge (1 at 2.50, 2 at 2.52 and 3 at 2.61 Å), 1 Rh at 2.89 Å and 2 Pt at 3.07 Å", "Ge1": "1 Rh at 2.50 Å, 1 Ge at 2.51 Å and 3 Pt (2 at 2.52 and 1 at 2.61 Å)", "Ge2": "2 Rh at 2.50 Å and 3 Pt (1 at 2.50 and 2 at 2.61 Å)"}, "shortest_distances_of_other_pairs_Å": {"Rh–Rh": 3.43}, "lowest_mixture_of_other_formulas": [{"formula": "RhPtGe2", "space_group": "P2_1/m", "share_of_atoms": 0.571, "formation_energy_eV_per_atom": -0.569, "structure_is_from": "OQMD"}, {"formula": "Pt2Ge3", "space_group": "Pnma", "share_of_atoms": 0.357, "formation_energy_eV_per_atom": -0.408, "structure_is_from": "the Materials Project"}, {"formula": "Ge", "share_of_atoms": 0.071}], "energy_above_that_mixture_meV_per_atom": 49}, "notes_on_the_results": {"notes": ["No lower state came from starting with parallel or opposed spins."]}, "run_times": {"relaxation_and_ground_state": ["The learned potential PET-MAD, first guess at the structure, which DFT may not use (7 atoms): 15 s on 4 vCPUs (Intel Xeon).", "Our DFT code, r²SCAN single point, 7 runs (7 atoms): from 11 s (288 k-points, light settings) to 20 s (288 k-points, spin-polarised, light settings) on 4 vCPUs (AMD EPYC), summing to 1.8 min.", "Our DFT code, r²SCAN single point, 6 runs: from 11 s (7 atoms, 768 k-points) to 18 s (14 atoms, 150 k-points, spin-polarised, light settings) on 16 vCPUs (AMD EPYC), summing to 86 s.", "Our DFT code, r²SCAN relaxation, 2 runs (7 atoms, 7 steps): 11 s (324 k-points) and 23 s (768 k-points) on 16 vCPUs (AMD EPYC).", "Our DFT code, r²SCAN single point with band energies (7 atoms, 384 k-points, bands at 501 k-points): 14 s on 16 vCPUs (AMD EPYC).", "Our DFT code, r²SCAN single point with density of states (7 atoms, 225 k-points, 1,800-point k-mesh for the density of states): 9 s on 16 vCPUs (AMD EPYC).", "Our DFT code, r²SCAN+SOC single point with density of states (7 atoms, 225 k-points, 1,800-point k-mesh for the density of states): 32 s on 16 vCPUs (AMD EPYC).", "Together these used 55 vCPU-minutes."]}}